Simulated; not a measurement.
{"formula": "Sr6CaZr(BO3)6", "space_group": "R-3", "property": "point defect", "of": {"defect": "Al on Zr's site"}, "method": {"name": "HSE06 supercell at one k-point, with the atoms held where r²SCAN left them after a search in PBEsol, and corrected for its size", "program": "VASP 6.6.1, with our DFT code for the band gap and the permittivities, and pydefect 0.10.1 for the correction", "known_error": "Only two deep acceptors' levels were checked, which were 0.06 and 0.13 eV deeper than measured; it binds localised holes less deeply than our study in r²SCAN, by up to 2 eV in the widest gaps."}, "notes": ["Charges from +1 to −1 were calculated, in a supercell of 128 atoms whose images lie 12.3 Å apart. There, at one mean-value k-point, away from Γ, VASP relaxed eight defect structures with PBEsol, and then, with r²SCAN, the best at each charge that the defect held. A relaxation stops, often at its first step in the second functional, once it is predicted to gain under 4 meV more in the first or 8 meV in the second, and that gain is counted. One that runs out of steps may have up to 50 meV left. The size correction (after Kumagai and Oba) uses a static permittivity of 11.7 to 12.0 by axis.", "Only the nearest neighbours are listed, so longer bonds may be left out.", "The remaining notes are on the crystal's structure and ground state.", "The gap in r²SCAN is typically 20 to 30% too narrow, by our tests."], "caution": "Some of these results are doubtful; see the notes after them.", "values": {"host_band_gap_eV": 6.08, "stable_charges": [0, -1], "further_charges_may_be_stable": true, "transition_levels": [{"charges": "0/-1", "above_valence_band_eV": 0.77, "below_conduction_band_eV": 5.32}]}, "structure": {"cell": {"a": 12.298, "c": 9.349}, "sites": [["Sr", "18f", 0.0365, 0.4664, 0.3133], ["Ca", "3a", 0, 0, 0], ["Zr", "3b", 0, 0, 0.5], ["B", "18f", 0.0598, 0.1968, 0.2371], ["O", "18f", 0.006, 0.264, 0.1906], ["O", "18f", 0.0353, 0.8673, 0.1531], ["O", "18f", 0.0449, 0.1601, 0.3819]], "relaxed_in": "r²SCAN", "starting_structure": "a calculated one from the Materials Cloud three-dimensional crystals database, as copied in the data set Massive Atomic Diversity"}, "ground_state": {"method": "r²SCAN", "program": "our DFT code", "energy_above_hull_meV_per_atom": 0, "magnetic_order": "none"}, "notes_on_the_results": {"notes": ["VASP then ran HSE06 on two of the defect's structures and on the perfect cell, with the atoms held. Those are the states that were stable in r²SCAN or might become so, and the hybrid hasn't tested any other charge. The valence-band top is the perfect cell's highest level, moved by r²SCAN's step from its k-point to the true top, and the gap of 6.1 eV is HSE06's by our DFT code.", "As the Fermi level rises through the gap, the defect's charge goes from 0 to −1. (0/−1) lies 0.77 eV above the valence-band top and 5.32 eV below the conduction-band bottom. No positive state was found to be stable in the gap (but no starting structure put a second hole into the first one's distortion).", "Counting from the valence-band top, the study from r²SCAN's energies, in the same gap, has (0/−1) at 1.54 eV. That study's energy at a charge of 0 isn't plain r²SCAN's, whose self-interaction tends to spread a carrier. The trapped hole's energy is taken from its orbital, as calculated in the same structure without that carrier.", "At a charge of −1, it has 6 O at 1.93 Å, where Zr had 6 O at 2.08 Å. At a charge of 0, with one unpaired electron and 90% of the atoms' spin on two O, it has 6 O at 1.90 to 1.96 Å, where Zr had 6 O at 2.08 Å.", "With self-interaction taken out, the study in r²SCAN traps a hole 1.54 eV from the valence-band top, at a charge of 0. Methods can differ by half an eV or more on such a carrier, even on one structure.", "HSE06 often makes so wide a gap too narrow, by a few tenths of an eV or, in the widest, by over 2 eV, so levels may lie further from one edge or both than is given, and one just inside the true gap may be missed."]}, "run_times": {"this_property": ["Our DFT code, r²SCAN single point (32 atoms, 3×3×3 k-mesh): 9 s on 4 vCPUs (Intel Xeon 6975P-C).", "Our DFT code, HSE06 single point with band energies (32 atoms, 3×3×3 k-mesh, bands at 1 k-point): 1.8 min on 16 vCPUs (AMD EPYC).", "Our DFT code, r²SCAN single point with band energies (32 atoms, 54 k-points, bands at 4 k-points): 10 s on 16 vCPUs (AMD EPYC).", "Our DFT code, r²SCAN DFPT Γ-point phonons, permittivity and Born charges with their ground state (32 atoms, 3×3×3 k-mesh, further k-points of its own for the field's response): 59 s on 16 vCPUs (AMD EPYC).", "pydefect, finite-size charge corrections, 13 runs: 2 to 5 s each on 4 vCPUs, summing to 41 s.", "Its runs, timed or not, include those on the perfect crystal, and the semilocal search for the defect's structures."]}}